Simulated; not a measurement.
{"formula": "Sr2PtCuP2", "space_group": "P-6m2", "property": "surface energy and work function", "of": {"face": "(1 0 -1 1)", "terminations": ["half a plane of Sr, with Pt at 0.27 Å beneath it as cut", "half a plane of Sr, with Cu at 0.28 Å beneath it as cut"]}, "method": {"name": "r²SCAN on a slab", "program": "dft", "known_error": "In our r²SCAN tests, work functions were 0.2 eV too low on average and up to 0.7 (37 faces of 16 crystals), and five elements' mean surface energies within 21% of measurement; compounds' are untested."}, "notes": ["The surface stress is rough: in our test on one face of a metal, it went from 0.8 to 1.9 N/m with the mesh and the thickness.", "The cut leaves half of one plane on each side, and a face that ends in a whole plane can have very different values.", "The slab's two sides differ, so its energy and stress are their means, and any pair of numbers is in the order of the terminations.", "The slab is bare and stoichiometric. A learned potential (PET-OMat) chose its cut and starting positions, from which r²SCAN relaxed it, with its middle held. A reconstruction may have been missed, and no other thickness was tried.", "The values leave out spin–orbit coupling."], "caution": "Some of these results are doubtful; see the notes after them.", "structure": {"cell": {"a": 4.093, "c": 8.845}, "sites": [["Sr", "2g", 0, 0, 0.2523], ["Pt", "1c", "1/3", "2/3", 0], ["Cu", "1f", "2/3", "1/3", 0.5], ["P", "1d", "1/3", "2/3", 0.5], ["P", "1e", "2/3", "1/3", 0]], "relaxed_in": "r²SCAN", "starting_structure": "a calculated one from the Open Quantum Materials Database", "slab": {"atoms": 60, "thickness_A": 16.5, "surface_cell": {"a": 8.19, "b": 9.75, "gamma": 77.9}}}, "values": {"mean_surface_energy_J_per_m2": 0.99, "work_function_eV": [3.17, 2.46], "mean_tensile_surface_stress_averaged_over_directions_N_per_m": 0.3, "outer_atoms_move_out_from_slab_middle_A": [{"Sr": -0.22}, {"Sr": -0.32}]}, "ground_state": {"method": "r²SCAN", "program": "dft", "energy_above_hull_meV_per_atom": 8, "magnetic_order": "none"}, "notes_on_the_results": {"notes": ["Those differ slightly, which adds to the error of any difference between the runs, and can by itself fail a check.", "The cut breaks 12.8 Sr–P (3.22 to 3.25 Å), 9.0 Sr–Cu (3.22 Å), 9.0 Sr–Pt (3.25 Å), 2.6 Cu–P (2.36 Å) and 2.6 Pt–P (2.36 Å) bonds per nm², for the two new faces together.", "Another cut of this face gives 0.97 J/m², as the mean of its two sides."]}, "run_times": {"this_property": ["The learned potential PET-OMat, first guess at the structure, which DFT may not use (6 atoms): 14 s on 4 vCPUs (Intel Xeon).", "The learned potential PET-OMat, screening and relaxations of candidate slabs, 3 runs (at most 112 atoms): from 26 s (1 face) to 2.6 min (13 faces) on 16 vCPUs (AMD EPYC), summing to 3.9 min.", "r²SCAN relaxation in a fixed cell, 3 runs (cell with vacuum): from 2.8 min (30 atoms, 36 k-points, 6 steps) to 4.3 min (60 atoms, 20 k-points, 8 steps) on 16 vCPUs (Intel Xeon), summing to 10 min.", "r²SCAN single point, 5 runs: from 20 s (12 atoms, 896 k-points) to 6.4 min (60 atoms, 42 k-points, cell with vacuum) on 16 vCPUs, summing to 14 min.", "r²SCAN single point, 2 runs (6 atoms, 1,680 k-points): 2.7 min each on 4 vCPUs (Intel Xeon).", "r²SCAN relaxation in a fixed cell (24 atoms, 54 k-points, cell with vacuum, 5 steps): 6.0 min on 16 vCPUs (Intel Xeon).", "r²SCAN single point (24 atoms, 112 k-points, cell with vacuum): 67 s on 16 vCPUs (AMD EPYC).", "Together these used 9.6 vCPU-hours.", "These runs were for 4 cuts of its faces together."]}}